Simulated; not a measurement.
{"formula": "KIO3", "space_group": "R3m", "property": "permittivity and refractive index", "units": {}, "notes": ["The starting structure is a calculated one from the Materials Project, with 5 atoms in the primitive cell.", "At room temperature the crystal is triclinic, so a measurement may be of that form and not of this one.", "A method without structure_from relaxed the crystal itself. Its time sums all of its runs on this crystal, with any search of magnetic orders. A method with structure_from starts from that ground state, whose runs its time leaves out, and so does one with relaxed_again_from, which then relaxes the crystal by its own method. Runs on elements and free atoms, which many crystals share, are mostly left out too. Machines differ, so like runs' times can differ severalfold. K-points are counted before symmetry."], "calculated": {"the local density approximation": [{"method": "LDA", "program": "our DFT code", "structure_from": "LDA", "calculation": "the dielectric response", "qualified_as": {"refractive index": "of the electrons alone, at long wavelengths", "birefringence": "of the electrons alone, at long wavelengths; in size"}, "values": {"static permittivity": 12.0, "electronic permittivity": 4.72, "refractive index": 2.17, "birefringence": 0.195}, "details": {"static permittivity": "a mean over directions, with 12.9 along a and 10.1 along c of the calculated R3m cell", "electronic permittivity": "a mean over directions, with 5 along a and 4.17 along c of the calculated R3m cell", "refractive index": "a mean over directions, with 2.24 along a and 2.04 along c of the calculated R3m cell"}, "vCPU_hours": 0.063, "longest_run": "Our DFT code, LDA DFPT Γ-point phonons, permittivity and Born charges with their ground state (5 atoms, 196 k-points, 784-point k-mesh for the field's response in a reduced basis): 57 s on 4 vCPUs (AMD EPYC)"}], "GGAs": [{"method": "BLYP", "program": "our DFT code", "structure_from": "BLYP", "calculation": "the dielectric response", "qualified_as": {"refractive index": "of the electrons alone, at long wavelengths", "birefringence": "of the electrons alone, at long wavelengths; in size"}, "values": {"static permittivity": 8.36, "electronic permittivity": 3.14, "refractive index": 1.77, "birefringence": 0.117}, "details": {"static permittivity": "a mean over directions, with 9.57 along a and 5.96 along c of the calculated R3m cell", "electronic permittivity": "a mean over directions, with 3.28 along a and 2.87 along c of the calculated R3m cell", "refractive index": "a mean over directions, with 1.81 along a and 1.69 along c of the calculated R3m cell"}, "vCPU_hours": 0.23, "longest_run": "Our DFT code, BLYP DFPT Γ-point phonons, permittivity and Born charges with their ground state (5 atoms, 175 k-points, 288-point k-mesh for the field's response in a reduced basis): 3.4 min on 4 vCPUs (Intel Xeon)"}, {"method": "PBE", "program": "our DFT code", "structure_from": "PBE", "calculation": "the dielectric response", "qualified_as": {"refractive index": "of the electrons alone, at long wavelengths", "birefringence": "of the electrons alone, at long wavelengths; in size"}, "values": {"static permittivity": 9.28, "electronic permittivity": 3.45, "refractive index": 1.86, "birefringence": 0.128}, "details": {"static permittivity": "a mean over directions, with 10.3 along a and 7.21 along c of the calculated R3m cell", "electronic permittivity": "a mean over directions, with 3.6 along a and 3.13 along c of the calculated R3m cell", "refractive index": "a mean over directions, with 1.9 along a and 1.77 along c of the calculated R3m cell"}, "vCPU_hours": 0.19, "longest_run": "Our DFT code, PBE DFPT Γ-point phonons, permittivity and Born charges with their ground state (5 atoms, 175 k-points, 288-point k-mesh for the field's response in a reduced basis): 2.9 min on 4 vCPUs (Intel Xeon)"}, {"method": "PBEsol", "program": "our DFT code", "structure_from": "PBEsol", "calculation": "the dielectric response", "qualified_as": {"refractive index": "of the electrons alone, at long wavelengths", "birefringence": "of the electrons alone, at long wavelengths; in size"}, "values": {"static permittivity": 10.7, "electronic permittivity": 4.1, "refractive index": 2.02, "birefringence": 0.162}, "details": {"static permittivity": "a mean over directions, with 11.6 along a and 8.91 along c of the calculated R3m cell", "electronic permittivity": "a mean over directions, with 4.31 along a and 3.67 along c of the calculated R3m cell", "refractive index": "a mean over directions, with 2.08 along a and 1.92 along c of the calculated R3m cell"}, "vCPU_hours": 0.073, "longest_run": "Our DFT code, PBEsol DFPT Γ-point phonons, permittivity and Born charges with their ground state (5 atoms, 196 k-points, 784-point k-mesh for the field's response in a reduced basis): 66 s on 4 vCPUs (AMD EPYC)"}, {"method": "revPBE", "program": "our DFT code", "structure_from": "revPBE", "calculation": "the dielectric response", "qualified_as": {"refractive index": "of the electrons alone, at long wavelengths", "birefringence": "of the electrons alone, at long wavelengths; in size"}, "caution": "Some of these results are doubtful; see the notes after them.", "values": {"static permittivity": 8.52, "electronic permittivity": 2.89, "refractive index": 1.7, "birefringence": 0.109}, "details": {"static permittivity": "a mean over directions, with 9.77 along a and 6.02 along c of the calculated R3m cell", "electronic permittivity": "a mean over directions, with 3.01 along a and 2.64 along c of the calculated R3m cell", "refractive index": "a mean over directions, with 1.73 along a and 1.63 along c of the calculated R3m cell"}, "vCPU_hours": 0.047, "longest_run": "Our DFT code, revPBE DFPT Γ-point phonons, permittivity and Born charges with their ground state (5 atoms, 108 k-points, 144-point k-mesh for the field's response in a reduced basis): 42 s on 4 vCPUs (AMD EPYC)", "notes_on_the_results": {"notes": ["Its relaxation moved far from the starting structure, so its bonding may differ from the real crystal's."]}}, {"method": "RPBE", "program": "our DFT code", "structure_from": "RPBE", "calculation": "the dielectric response", "qualified_as": {"refractive index": "of the electrons alone, at long wavelengths", "birefringence": "of the electrons alone, at long wavelengths; in size"}, "caution": "Some of these results are doubtful; see the notes after them.", "values": {"static permittivity": 8.2, "electronic permittivity": 2.78, "refractive index": 1.67, "birefringence": 0.107}, "details": {"static permittivity": "a mean over directions, with 9.4 along a and 5.79 along c of the calculated R3m cell", "electronic permittivity": "a mean over directions, with 2.9 along a and 2.55 along c of the calculated R3m cell", "refractive index": "a mean over directions, with 1.7 along a and 1.6 along c of the calculated R3m cell"}, "vCPU_hours": 0.11, "longest_run": "Our DFT code, RPBE DFPT Γ-point phonons, permittivity and Born charges with their ground state (5 atoms, 108 k-points, 144-point k-mesh for the field's response in a reduced basis): 97 s on 4 vCPUs (Intel Xeon)", "notes_on_the_results": {"notes": ["Its relaxation moved far from the starting structure, so its bonding may differ from the real crystal's."]}}], "GGAs with dispersion forces": [{"method": "PBE+D3", "program": "our DFT code", "structure_from": "PBE+D3", "calculation": "the dielectric response", "qualified_as": {"refractive index": "of the electrons alone, at long wavelengths", "birefringence": "of the electrons alone, at long wavelengths; in size"}, "values": {"static permittivity": 9.62, "electronic permittivity": 3.89, "refractive index": 1.97, "birefringence": 0.152}, "details": {"static permittivity": "a mean over directions, with 10.4 along a and 8.16 along c of the calculated R3m cell", "electronic permittivity": "a mean over directions, with 4.08 along a and 3.49 along c of the calculated R3m cell", "refractive index": "a mean over directions, with 2.02 along a and 1.87 along c of the calculated R3m cell"}, "vCPU_hours": 0.07, "longest_run": "Our DFT code, PBE+D3 DFPT Γ-point phonons, permittivity and Born charges with their ground state (5 atoms, 196 k-points, 784-point k-mesh for the field's response in a reduced basis): 63 s on 4 vCPUs (AMD EPYC)"}, {"method": "revPBE+D3", "program": "our DFT code", "structure_from": "revPBE+D3", "calculation": "the dielectric response", "qualified_as": {"refractive index": "of the electrons alone, at long wavelengths", "birefringence": "of the electrons alone, at long wavelengths; in size"}, "values": {"static permittivity": 9.06, "electronic permittivity": 3.71, "refractive index": 1.93, "birefringence": 0.148}, "details": {"static permittivity": "a mean over directions, with 9.7 along a and 7.78 along c of the calculated R3m cell", "electronic permittivity": "a mean over directions, with 3.9 along a and 3.33 along c of the calculated R3m cell", "refractive index": "a mean over directions, with 1.97 along a and 1.83 along c of the calculated R3m cell"}, "vCPU_hours": 0.072, "longest_run": "Our DFT code, revPBE+D3 DFPT Γ-point phonons, permittivity and Born charges with their ground state (5 atoms, 196 k-points, 784-point k-mesh for the field's response in a reduced basis): 65 s on 4 vCPUs (AMD EPYC)"}], "meta-GGAs": [{"method": "r²SCAN", "program": "our DFT code", "structure_from": "r²SCAN", "calculation": "the dielectric response", "qualified_as": {"refractive index": "of the electrons alone, at long wavelengths", "birefringence": "of the electrons alone, at long wavelengths; in size"}, "values": {"static permittivity": 9.32, "electronic permittivity": 3.41, "refractive index": 1.85, "birefringence": 0.137}, "details": {"static permittivity": "a mean over directions, with 10.1 along a and 7.75 along c of the calculated R3m cell", "electronic permittivity": "a mean over directions, with 3.58 along a and 3.08 along c of the calculated R3m cell", "refractive index": "a mean over directions, with 1.89 along a and 1.75 along c of the calculated R3m cell"}, "vCPU_hours": 0.19, "longest_run": "Our DFT code, r²SCAN DFPT Γ-point phonons, permittivity and Born charges with their ground state (5 atoms, 196 k-points, 784-point k-mesh for the field's response in a reduced basis, 1,568-point k-mesh for the sum of the electric susceptibility): 43 s on 16 vCPUs (AMD EPYC)"}, {"method": "r²SCAN", "program": "VASP 6.6.1", "structure_from": "r²SCAN", "calculation": "the dielectric response", "qualified_as": {"refractive index": "of the electrons alone, at long wavelengths", "birefringence": "of the electrons alone, at long wavelengths; in size"}, "notes": ["VASP calculated the response to a field from finite fields, and the vibrations at Γ from displacements in r²SCAN, for the crystal as our DFT code relaxed it."], "values": {"static permittivity": 9.33, "electronic permittivity": 3.39, "refractive index": 1.84, "birefringence": 0.137}, "details": {"static permittivity": "a mean over directions, with 10.1 along a and 7.74 along c of the calculated R3m cell", "electronic permittivity": "a mean over directions, with 3.56 along a and 3.06 along c of the calculated R3m cell", "refractive index": "a mean over directions, with 1.89 along a and 1.75 along c of the calculated R3m cell"}}, {"method": "r²SCAN", "program": "our DFT code", "structure_from": "r²SCAN+rVV10", "calculation": "the dielectric response", "qualified_as": {"refractive index": "of the electrons alone, at long wavelengths", "birefringence": "of the electrons alone, at long wavelengths; in size"}, "values": {"electronic permittivity": 3.62, "refractive index": 1.9, "birefringence": 0.152}, "details": {"electronic permittivity": "a mean over directions, with 3.81 along a and 3.24 along c of the calculated R3m cell", "refractive index": "a mean over directions, with 1.95 along a and 1.8 along c of the calculated R3m cell"}, "vCPU_hours": 0.75, "longest_run": "Our DFT code, r²SCAN+rVV10 finite-difference Γ-point phonons with their ground state (5 atoms, 196 k-points): 2.5 min on 16 vCPUs (Intel Xeon)", "time_is_shared_with": ["r²SCAN+rVV10"]}, {"method": "r²SCAN", "program": "our DFT code", "structure_from": "r²SCAN+D4", "calculation": "the dielectric response", "qualified_as": {"refractive index": "of the electrons alone, at long wavelengths", "birefringence": "of the electrons alone, at long wavelengths; in size"}, "values": {"electronic permittivity": 3.51, "refractive index": 1.87, "birefringence": 0.144}, "details": {"electronic permittivity": "a mean over directions, with 3.69 along a and 3.15 along c of the calculated R3m cell", "refractive index": "a mean over directions, with 1.92 along a and 1.78 along c of the calculated R3m cell"}, "vCPU_hours": 0.31, "longest_run": "Our DFT code, r²SCAN DFPT permittivity and Born charges with their ground state (5 atoms, 196 k-points, 784-point k-mesh for the field's response in a reduced basis): 2.4 min on 4 vCPUs (Intel Xeon)", "time_is_shared_with": ["r²SCAN+D4"]}, {"method": "r²SCAN+D3", "program": "our DFT code", "structure_from": "r²SCAN+D3", "calculation": "the dielectric response", "qualified_as": {"refractive index": "of the electrons alone, at long wavelengths", "birefringence": "of the electrons alone, at long wavelengths; in size"}, "values": {"static permittivity": 9.26, "electronic permittivity": 3.55, "refractive index": 1.89, "birefringence": 0.147}, "details": {"static permittivity": "a mean over directions, with 9.95 along a and 7.89 along c of the calculated R3m cell", "electronic permittivity": "a mean over directions, with 3.74 along a and 3.19 along c of the calculated R3m cell", "refractive index": "a mean over directions, with 1.93 along a and 1.79 along c of the calculated R3m cell"}, "vCPU_hours": 0.16, "longest_run": "Our DFT code, r²SCAN+D3 DFPT Γ-point phonons, permittivity and Born charges with their ground state (5 atoms, 196 k-points, 784-point k-mesh for the field's response in a reduced basis): 2.4 min on 4 vCPUs (AMD EPYC)"}, {"method": "r²SCAN+D4", "program": "our DFT code", "structure_from": "r²SCAN+D4", "calculation": "the dielectric response", "values": {"static permittivity": 9.37}, "details": {"static permittivity": "a mean over directions, with 10.1 along a and 7.89 along c of the calculated R3m cell"}, "vCPU_hours": 0.31, "longest_run": "Our DFT code, r²SCAN DFPT permittivity and Born charges with their ground state (5 atoms, 196 k-points, 784-point k-mesh for the field's response in a reduced basis): 2.4 min on 4 vCPUs (Intel Xeon)", "time_is_shared_with": ["r²SCAN"]}, {"method": "r²SCAN+rVV10", "program": "our DFT code", "structure_from": "r²SCAN+rVV10", "calculation": "the dielectric response", "values": {"static permittivity": 9.29}, "details": {"static permittivity": "a mean over directions, with 9.96 along a and 7.96 along c of the calculated R3m cell"}, "vCPU_hours": 0.75, "longest_run": "Our DFT code, r²SCAN+rVV10 finite-difference Γ-point phonons with their ground state (5 atoms, 196 k-points): 2.5 min on 16 vCPUs (Intel Xeon)", "time_is_shared_with": ["r²SCAN"]}], "hybrid functionals": [{"method": "B3LYP", "program": "our DFT code", "structure_from": "B3LYP", "calculation": "the dielectric response", "qualified_as": {"refractive index": "of the electrons alone, at long wavelengths", "birefringence": "of the electrons alone, at long wavelengths; in size"}, "values": {"static permittivity": 8.25, "electronic permittivity": 2.91, "refractive index": 1.71, "birefringence": 0.115}, "details": {"static permittivity": "a mean over directions, with 9.34 along a and 6.05 along c of the calculated R3m cell", "electronic permittivity": "a mean over directions, with 3.04 along a and 2.66 along c of the calculated R3m cell", "refractive index": "a mean over directions, with 1.74 along a and 1.63 along c of the calculated R3m cell"}, "vCPU_hours": 2.5, "longest_run": "Our DFT code, B3LYP DFPT Γ-point phonons with their ground state (5 atoms, 108 k-points): 4.5 min on 16 vCPUs (Intel Xeon)"}, {"method": "HSE06", "program": "our DFT code", "structure_from": "HSE06", "calculation": "the dielectric response", "qualified_as": {"refractive index": "of the electrons alone, at long wavelengths", "birefringence": "of the electrons alone, at long wavelengths; in size"}, "values": {"static permittivity": 9.13, "electronic permittivity": 3.03, "refractive index": 1.74, "birefringence": 0.122}, "details": {"static permittivity": "a mean over directions, with 10.1 along a and 7.1 along c of the calculated R3m cell", "electronic permittivity": "a mean over directions, with 3.17 along a and 2.75 along c of the calculated R3m cell", "refractive index": "a mean over directions, with 1.78 along a and 1.66 along c of the calculated R3m cell"}, "vCPU_hours": 2.9, "longest_run": "Our DFT code, HSE06 DFPT Γ-point phonons with their ground state (5 atoms, 108 k-points): 6.2 min on 16 vCPUs (AMD EPYC)"}, {"method": "HSE06+D3", "program": "our DFT code", "structure_from": "HSE06+D3", "calculation": "the dielectric response", "qualified_as": {"refractive index": "of the electrons alone, at long wavelengths", "birefringence": "of the electrons alone, at long wavelengths; in size"}, "values": {"static permittivity": 8.98, "electronic permittivity": 3.37, "refractive index": 1.84, "birefringence": 0.145}, "details": {"static permittivity": "a mean over directions, with 9.66 along a and 7.6 along c of the calculated R3m cell", "electronic permittivity": "a mean over directions, with 3.55 along a and 3.02 along c of the calculated R3m cell", "refractive index": "a mean over directions, with 1.88 along a and 1.74 along c of the calculated R3m cell"}, "vCPU_hours": 5.3, "longest_run": "Our DFT code, HSE06 DFPT permittivity and Born charges with their ground state (5 atoms, 54 k-points, 96-point k-mesh for the field's response in a reduced basis, 3×3×3 k-mesh for the exact exchange in that response): 15 min on 16 vCPUs (Intel Xeon)"}, {"method": "HSEsol", "program": "our DFT code", "structure_from": "HSEsol", "calculation": "the dielectric response", "qualified_as": {"refractive index": "of the electrons alone, at long wavelengths", "birefringence": "of the electrons alone, at long wavelengths; in size"}, "values": {"static permittivity": 10.2, "electronic permittivity": 3.32, "refractive index": 1.82, "birefringence": 0.139}, "details": {"static permittivity": "a mean over directions, with 11.2 along a and 8.1 along c of the calculated R3m cell", "electronic permittivity": "a mean over directions, with 3.49 along a and 2.99 along c of the calculated R3m cell", "refractive index": "a mean over directions, with 1.87 along a and 1.73 along c of the calculated R3m cell"}, "vCPU_hours": 2.5, "longest_run": "Our DFT code, HSEsol DFPT Γ-point phonons with their ground state (5 atoms, 108 k-points): 4.9 min on 16 vCPUs (Intel Xeon)"}, {"method": "PBE0", "program": "our DFT code", "structure_from": "PBE0", "calculation": "the dielectric response", "qualified_as": {"refractive index": "of the electrons alone, at long wavelengths", "birefringence": "of the electrons alone, at long wavelengths; in size"}, "values": {"static permittivity": 9.2, "electronic permittivity": 3.02, "refractive index": 1.74, "birefringence": 0.122}, "details": {"static permittivity": "a mean over directions, with 10.2 along a and 7.18 along c of the calculated R3m cell", "electronic permittivity": "a mean over directions, with 3.16 along a and 2.74 along c of the calculated R3m cell", "refractive index": "a mean over directions, with 1.78 along a and 1.66 along c of the calculated R3m cell"}, "vCPU_hours": 1.6, "longest_run": "Our DFT code, PBE0 DFPT Γ-point phonons with their ground state (5 atoms, 108 k-points): 4.5 min on 16 vCPUs (Intel Xeon)"}, {"method": "r²SCAN0", "program": "our DFT code", "structure_from": "r²SCAN0", "calculation": "the dielectric response", "qualified_as": {"refractive index": "of the electrons alone, at long wavelengths", "birefringence": "of the electrons alone, at long wavelengths; in size"}, "values": {"static permittivity": 9.36, "electronic permittivity": 3.04, "refractive index": 1.74, "birefringence": 0.127}, "details": {"static permittivity": "a mean over directions, with 10.3 along a and 7.54 along c of the calculated R3m cell", "electronic permittivity": "a mean over directions, with 3.19 along a and 2.75 along c of the calculated R3m cell", "refractive index": "a mean over directions, with 1.78 along a and 1.66 along c of the calculated R3m cell"}, "vCPU_hours": 1.5, "longest_run": "Our DFT code, r²SCAN0 DFPT Γ-point phonons with their ground state (5 atoms, 108 k-points): 3.2 min on 16 vCPUs (Intel Xeon)"}, {"method": "r²SCANh", "program": "our DFT code", "structure_from": "r²SCANh", "calculation": "the dielectric response", "qualified_as": {"refractive index": "of the electrons alone, at long wavelengths", "birefringence": "of the electrons alone, at long wavelengths; in size"}, "values": {"static permittivity": 9.28, "electronic permittivity": 3.21, "refractive index": 1.79, "birefringence": 0.131}, "details": {"static permittivity": "a mean over directions, with 10.1 along a and 7.61 along c of the calculated R3m cell", "electronic permittivity": "a mean over directions, with 3.36 along a and 2.9 along c of the calculated R3m cell", "refractive index": "a mean over directions, with 1.83 along a and 1.7 along c of the calculated R3m cell"}, "vCPU_hours": 1.2, "longest_run": "Our DFT code, r²SCANh DFPT Γ-point phonons with their ground state (5 atoms, 108 k-points): 2.5 min on 16 vCPUs (AMD EPYC)"}]}}